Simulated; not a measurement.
{"formula": "La2InGa3", "space_group": "Fmmm", "property": "Bader charges", "method": {"name": "r²SCAN, with Bader's analysis of the density", "program": "our DFT code", "known_error": "In our tests on over 100 crystals, our DFT code's and VASP's mean charges of an element differed by 0.01 e in the median, and by about 0.3 e at most, in perchlorates, where our DFT code's match a calculation with all the electrons."}, "notes": ["A Bader charge is not an oxidation state: in a salt it's usually smaller, and in an alloy it also counts how the atoms share the space.", "Our own script averages the atoms' charges, and gives any maximum of the density on a bond between two like atoms of a non-metal or metalloid to those atoms.", "Electrons between the atoms, as in an electride, count as an atom's unless the density has a maximum there."], "values": {"mean_charges_e": {"La": 1.46, "In": -0.75, "Ga": -0.73}, "mean_basin_volumes_Å3": {"La": 24.9, "In": 28.9, "Ga": 24.6}}, "structure": {"cell": {"a": 8.832, "b": 9.037, "c": 15.28}, "sites": [["La", "8f", 0.25, 0.25, 0.25], ["La", "8h", 0, 0.2485, 0], ["In", "8i", 0, 0, 0.3337], ["Ga", "8i", 0, 0, 0.1614], ["Ga", "16n", 0.2423, 0, 0.0806]], "relaxed_in": "r²SCAN", "starting_structure": "a calculated one from the Alexandria database"}, "ground_state": {"method": "r²SCAN", "program": "our DFT code", "energy_above_hull_meV_per_atom": 27, "magnetic_order": "none"}, "run_times": {"this_property": ["Our DFT code, r²SCAN single point with Bader charges (12 atoms, 288 k-points): 21 s on 16 vCPUs (AMD EPYC)."]}}